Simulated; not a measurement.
{"formula": "ScHf2Pd3", "space_group": "Imma", "property": "orbital make-up of the electronic states", "method": {"name": "r²SCAN, with Löwdin's projections of the states", "program": "our DFT code", "known_error": "In our tests on 61 crystals, our DFT code and VASP agreed within 0.05 eV on a centre and 1 point on a share nine times in ten, but another choice of orbitals often changes a share by 10 to 60% of itself, and typically moves a centre by 0.1 eV, or by 0.3 for an early metal's d and 0.7 for a metal's p."}, "notes": ["Our DFT code projects the states on free atoms' orbitals, made orthogonal by Löwdin's method, and our own script averages over energy, so counts and shares are approximate.", "A shell's centre is the mean energy of the middle 80% of its filled states, over all its element's atoms, and its marks are the means around their 10% and 90% points. Its count includes its share of the bonds, so a formally empty shell has one too.", "Energies are from the Fermi level, and states are counted down to −12 eV, or −17 for Sc 3d and Hf 5d. A shell may have gaps between its marks, so its centre is a mean and needn't be a level. Weight in a distant band can pull a mark far out, and the centre too.", "Densities of states are of both spins, and are converged to about 5%, except beside narrow peaks and in dips. Those at the Fermi level are averaged over about 0.1 eV, so beside a steep edge they take in its tail.", "The rest of the states lies in shells that aren't named, such as most elements' outer s, or in no orbital, as between the atoms. Most metals' empty p shells aren't projected on, so their neighbours' counts and shares take in part of that weight.", "The d shell of Sc is wide enough to take in part of the neighbours' states, so its weight in the filled states and at the Fermi level can be too high.", "These states are calculated without spin–orbit coupling, which would split Hf 5d."], "values": {"filled_shells": {"Sc 3d": {"electrons_per_atom": 1.7, "centre_eV": -2.04, "lower_mark_eV": -4.7, "upper_mark_eV": -0.2}, "Hf 5d": {"electrons_per_atom": 2.9, "centre_eV": -2.87, "lower_mark_eV": -5.1, "upper_mark_eV": -0.3}, "Pd 4d": {"electrons_per_atom": 9.2, "centre_eV": -3.95, "lower_mark_eV": -5.0, "upper_mark_eV": -2.5}}, "states_at_the_fermi_level_per_eV_per_atom": 0.8, "mean_states_per_eV_per_atom_in_ranges_from_the_fermi_level": {"−1.5 to 0 eV": 0.59, "−0.3 to 0 eV": 0.74, "0 to 0.3 eV": 0.81, "0 to 1.5 eV": 1.01}, "shares_at_the_fermi_level_percent": {"Hf 5d": 42, "Sc 3d": 23, "Pd 4d": 15, "the rest": 20}, "states_at_the_fermi_level_per_eV_per_atom_of_its_element": {"Sc 3d": 1.12, "Hf 5d": 1.01, "Pd 4d": 0.23}}, "structure": {"cell": {"a": 4.622, "b": 6.716, "c": 14.142}, "sites": [["Sc", "4e", 0, 0.25, 0.1726], ["Hf", "4e", 0, 0.25, 0.4931], ["Hf", "4e", 0, 0.25, 0.8321], ["Pd", "4a", 0, 0, 0], ["Pd", "8h", 0, 0.0224, 0.6531]], "relaxed_in": "r²SCAN", "starting_structure": "a calculated one from the Alexandria database"}, "ground_state": {"method": "r²SCAN", "program": "our DFT code", "energy_above_hull_meV_per_atom": 55, "magnetic_order": "none"}, "notes_on_the_results": {"notes": ["Within 1.5 eV of the Fermi level the density of states, per eV and atom and averaged over about 0.1 eV, is highest (1.49) at +0.80 eV. It stays above half of that from −0.18 to +1.03 eV. Within 1.5 eV of the Fermi level it is lowest (0.41) at the lower end of that range."]}, "run_times": {"this_property": ["Our DFT code, r²SCAN single point with density of states (12 atoms, 8×8×8 k-mesh, 15×15×15 k-mesh for the density of states): 3.1 min on 16 vCPUs (Intel Xeon)."]}}